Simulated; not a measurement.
{"title": "Ligand's removal by a hydrogen atom, on AlN(10-10), with one NH₂ on each top Al and one H on each top N: first AlMe₂(OiPr) monomer binds at N–H and loses Me as CH₄; and in this step an H atom takes the grafted group's OiPr, as iPrOH", "sort": "ligand's removal by a hydrogen atom", "process": "Steps of this sort occur in a plasma's half-cycle of atomic layer deposition. These molecules and this surface are one of many combinations that were calculated for comparison, and need not be a working process.", "equation": "N–AlMe(OiPr)* + H → N–AlMe* + iPrOH", "notation": "A star marks what is bound to the surface. The atoms before a grafted atom count the surface's hydrogens that its ligands have taken, and it may be bonded to more. Me is methyl and OiPr is isopropoxo.", "surface": "AlN(10-10), with one NH₂ on each top Al and one H on each top N, carrying the product of N–H* + AlMe₂(OiPr) → N–AlMe(OiPr)* + CH₄. Its Al atom is bonded to one N and one NH₂ of the face's own", "molecules": ["AlMe₂(OiPr), isopropoxodimethylaluminium (DMAI)", "H, hydrogen atom", "iPrOH, isopropanol"], "series": [{"series": "on several surfaces: first AlMe₂(OiPr) monomer binds at X–H and loses Me as CH₄; and in this step an H atom takes the grafted group's OiPr, as iPrOH", "what_changes": "the surface", "here": "AlN(10-10), with one NH₂ on each top Al and one H on each top N"}, {"series": "on AlN(10-10), with one NH₂ on each top Al and one H on each top N: first AlMe₂L binds at N–H and loses Me as CH₄; and in this step an H atom takes the grafted group's L, as HL", "what_changes": "the ligand L", "here": "OiPr"}, {"series": "on AlN(10-10), with one NH₂ on each top Al and one H on each top N: first AlMe₂(OiPr) monomer binds at N–H and loses Me as CH₄; and in this step an H atom takes the grafted group's L, as HL", "what_changes": "which ligand L reacts", "here": "OiPr"}], "method": {"slab": "The slab was cut from the bulk crystal, with 4 bilayers and the same ending on its back. That and the lowest 2 bilayers are held. The best arrangements from annealing with the learned potential PET-MAD-S were at most 0.01 eV lower in DFT. The cell has r²SCAN+rVV10's own lattice constants. For this record DFT relaxed all but the 72 held atoms of the slab's 159 (Al₄₉C₄H₄₅N₆₀O), in a periodic cell of 10.56 by 9.95 Å at 118° (0.93 nm²) that is 30 Å high.", "dft": "Plane-wave PAW DFT in our DFT code, with a cutoff of 540 eV (around which the plane waves fade out), the Γ point alone, Gaussian smearing of 0.01 eV and a dipole correction. Each gas is one molecule in a box, at the same cutoff. Structures were converged on r²SCAN+rVV10's own forces, to 0.03 eV/Å unless a doubt says otherwise, by our optimiser, in which a learned potential only chooses the next point. Each energy is then a single point with a search for lower electronic states, magnetic ones included. The values in HSE06-D3(BJ), rev-vdW-DF2 and RPBE are such single points on r²SCAN+rVV10's structures, and not those methods' own minima or saddles. RPBE has no dispersion term, so can put a state that dispersion binds, as it does a large adsorbed molecule, far too high.", "search": "The radical was set down by rule at the most open site, and the path was sought in DFT from there. A wider search, with a learned potential, gave no path that DFT followed without other bonds changing. Each saddle has a negative curvature in DFT, and was followed down on both sides. Another path, or another reaction altogether, may exist.", "zero_point_terms": "They are harmonic, from the vibrations of 13 atoms at and around the reacting bonds, with all the others held. Each is for r²SCAN+rVV10's own states, and needn't suit a method whose value is between others. None is given for a value whose free molecule isn't wholly among those atoms.", "warnings": "The optimiser's points go through the program's interface for dynamics, which can warn of a trajectory's energy whenever the search jumps to an unrelated structure. A real change of electronic state at a given structure shows against its single point, and is then listed as a doubt."}, "known_errors": ["This sort of step hasn't been checked against measurements. Where 17 of our saddles' energies from the gas were set against experiments, mostly for small molecules on silicon and metals, r²SCAN+rVV10 was off by 0.38 eV on average (70% of their mean size), and too low in 16. On the same structures the error was 0.30 eV (55%) in rev-vdW-DF2, 0.28 eV (51%) in RPBE.", "On our structures, mostly of non-metals, VASP's single points repeated 133 of r²SCAN+rVV10's barriers to 0.008 eV on average (1% of their mean size), and 159 reaction energies to 0.012 eV (1%). A finer k-mesh moved such values by under 0.01 eV on average (under 1%), and by 0.17 eV at most.", "Energies are electronic ones, extrapolated to no smearing, with no zero-point, thermal or entropy terms and no spin–orbit coupling. They hold for this slab and coverage, and the slab's size wasn't varied for this case."], "reacting_bonds": {"site_and_mechanism": "at the ligand's O", "bonds_to_form": ["H160–O152"], "bonds_free_to_break_or_stay": ["Al144–O152"]}, "outcome": "One saddle was found on the path. The path's largest rise is from the path's start to the products apart.", "values": [{"quantity": "barrier", "definition": "The energy of the saddle less that of the path's start.", "eV": {"r²SCAN+rVV10": 0.65, "HSE06-D3(BJ)": 0.68, "rev-vdW-DF2": 0.51, "RPBE": 0.38}, "agreement": "The slab's 3 methods with dispersion span 0.17 eV, or 26% of r²SCAN+rVV10's value.", "zero_point_term_to_add_eV": {"r²SCAN+rVV10": 0.02}}, {"quantity": "saddle's energy from the gas", "definition": "The energy of the saddle less that of the reactants apart. It's negative where the saddle lies below the gas's level.", "eV": {"r²SCAN+rVV10": 0.36, "HSE06-D3(BJ)": 0.54, "rev-vdW-DF2": 0.17, "RPBE": 0.35}, "agreement": "The slab's 3 methods with dispersion agree on the sign, and span 0.37 eV, or 103% of r²SCAN+rVV10's value. RPBE, without dispersion, has the same sign as r²SCAN+rVV10.", "zero_point_term_to_add_eV": {"r²SCAN+rVV10": 0.11}}, {"quantity": "reverse barrier", "definition": "The energy of the saddle less that of the path's end.", "eV": {"r²SCAN+rVV10": 0.03, "HSE06-D3(BJ)": 0.05, "rev-vdW-DF2": 0.1, "RPBE": 0.1}, "agreement": "The slab's 3 methods with dispersion span 0.07 eV.", "zero_point_term_to_add_eV": {"r²SCAN+rVV10": -0.13}}, {"quantity": "largest rise", "definition": "Each method's own largest rise from one state to a later one, between the reactants and the products, among the states that it calculated. In r²SCAN+rVV10 it's from the path's start to the products apart.", "eV": {"r²SCAN+rVV10": 0.97, "HSE06-D3(BJ)": 0.82, "rev-vdW-DF2": 0.77, "RPBE": 0.38}, "agreement": "The slab's 3 methods with dispersion span 0.20 eV, or 21% of r²SCAN+rVV10's value."}, {"quantity": "adsorption energy", "definition": "The energy of the path's start less that of the reactants apart. It's negative where the gas binds, before it reacts. That state is only where the aimed path led.", "eV": {"r²SCAN+rVV10": -0.29, "HSE06-D3(BJ)": -0.14, "rev-vdW-DF2": -0.34, "RPBE": -0.03}, "agreement": "The slab's 3 methods with dispersion agree on the sign, and span 0.20 eV, or 69% of r²SCAN+rVV10's value.", "zero_point_term_to_add_eV": {"r²SCAN+rVV10": 0.09}}, {"quantity": "reaction energy", "definition": "The energy of the products apart less that of the reactants apart. It's negative where the step releases energy. The surface after was relaxed from this path's end, and may not be in its lowest form.", "eV": {"r²SCAN+rVV10": 0.69, "HSE06-D3(BJ)": 0.67, "rev-vdW-DF2": 0.43, "RPBE": -0.37}, "agreement": "The slab's 3 methods with dispersion agree on the sign, and span 0.26 eV, or 38% of r²SCAN+rVV10's value. RPBE, without dispersion, has the opposite sign to r²SCAN+rVV10."}, {"quantity": "reaction energy before anything leaves", "definition": "The energy of the path's end less that of the reactants apart.", "eV": {"r²SCAN+rVV10": 0.33, "HSE06-D3(BJ)": 0.49, "rev-vdW-DF2": 0.07, "RPBE": 0.25}, "agreement": "The slab's 3 methods with dispersion agree on the sign, and span 0.42 eV, or 127% of r²SCAN+rVV10's value. RPBE, without dispersion, has the same sign as r²SCAN+rVV10.", "zero_point_term_to_add_eV": {"r²SCAN+rVV10": 0.23}}, {"quantity": "desorption energy of what leaves", "definition": "The energy of the products apart less that of the path's end. It includes the surface's relaxation afterwards, and no barrier to it was searched for.", "eV": {"r²SCAN+rVV10": 0.35, "HSE06-D3(BJ)": 0.18, "rev-vdW-DF2": 0.36, "RPBE": -0.62}, "agreement": "The slab's 3 methods with dispersion agree on the sign, and span 0.18 eV, or 51% of r²SCAN+rVV10's value. RPBE, without dispersion, has the opposite sign to r²SCAN+rVV10."}], "rate_constants": {"about": "log₁₀ of rates in s⁻¹ over one saddle at one site, by harmonic transition-state theory. Each takes its method's energies, and r²SCAN+rVV10's quantum vibrations of the atoms that the zero-point terms cover, with those under 50 cm⁻¹ raised to that. The spread is that of the methods with dispersion. It isn't the whole error, since tunnelling, other paths, anharmonic motion and the other atoms' entropy are left out. None is given where a barrier is too low for the theory, or from a molecule that the method binds by under 3kT. They haven't been checked against measurements, and aren't rates of growth or etching.", "tables": [{"of": "From the gas over the saddle. It's for a free site and an ideal gas at 1 Torr, and holds while adsorbed molecules mostly desorb again. None is given where they would mostly fill the site. The products lie above this saddle, so the whole step can be far slower.", "rates": [{"celsius": 100, "log10_per_second": {"r²SCAN+rVV10": -1.1, "HSE06-D3(BJ)": -3.5, "rev-vdW-DF2": 1.4, "RPBE": -1.0}, "spread_in_decades": 4.9}, {"celsius": 200, "log10_per_second": {"r²SCAN+rVV10": 0.1, "HSE06-D3(BJ)": -1.8, "rev-vdW-DF2": 2.1, "RPBE": 0.2}, "spread_in_decades": 3.9}, {"celsius": 300, "log10_per_second": {"r²SCAN+rVV10": 0.9, "HSE06-D3(BJ)": -0.7, "rev-vdW-DF2": 2.5, "RPBE": 1.0}, "spread_in_decades": 3.2}, {"celsius": 400, "log10_per_second": {"r²SCAN+rVV10": 1.4, "HSE06-D3(BJ)": 0.1, "rev-vdW-DF2": 2.8, "RPBE": 1.5}, "spread_in_decades": 2.7}]}, {"of": "From the path's start over the saddle. The molecule can desorb instead, so this doesn't rank gases by how readily they react. The products lie above this saddle, so the whole step can be far slower.", "rates": [{"celsius": 100, "log10_per_second": {"r²SCAN+rVV10": 3.7, "HSE06-D3(BJ)": null, "rev-vdW-DF2": 5.5, "RPBE": null}}, {"celsius": 200, "log10_per_second": {"r²SCAN+rVV10": 5.6, "HSE06-D3(BJ)": null, "rev-vdW-DF2": 7.1, "RPBE": null}}, {"celsius": 300, "log10_per_second": {"r²SCAN+rVV10": 6.9, "HSE06-D3(BJ)": null, "rev-vdW-DF2": 8.0, "RPBE": null}}, {"celsius": 400, "log10_per_second": {"r²SCAN+rVV10": 7.7, "HSE06-D3(BJ)": null, "rev-vdW-DF2": 8.7, "RPBE": null}}]}]}, "notes": ["Where two minima follow each other on the path, the saddle between them wasn't located. They can differ in conformation or in bonding.", "A separate search over sites and conformers found no product of this equation alone that lies more than 0.05 eV below this path's."], "states": {"about": "All of these are r²SCAN+rVV10's, unless a key names another method. An atom's number is its place in the cell, and a bonded neighbour is any atom within about 1.3 times the sum of the covalent radii, which at a saddle can be a mere contact. Energies count from the surface before the step, with any arriving gas far away. An imaginary wavenumber is from DFT's curvature along a direction that the optimiser's model gave, so its size is a lower limit. Stiff vibrations are the harmonic ones above 1300 cm⁻¹, of the atoms around the reacting bonds alone. Atoms' moments are Hirshfeld's. A slab's gap and edges are those of the whole thin slab at its k-points, surface states and underside included, so they aren't the material's own. Where a molecule has no bound empty level, its LUMO is a state of its box. The dipole is the whole cell's, and is positive where its positive end is on top.", "in_order": [{"state": "the surface before the step", "is": "a minimum", "lengths_Å": {"Al144–O152": 1.77}, "bonded_neighbours_Å": {"Al144": "O152 1.77, N93 1.92, N106 1.94, C145 1.99", "O152": "C150 1.42, Al144 1.77"}, "bader_charges_e": {"Al144": 2.49, "O152": -1.4}, "gap_eV": {"r²SCAN+rVV10": 4.18, "HSE06-D3(BJ)": 4.95}, "band_edges_from_the_vacuum_eV": {"r²SCAN+rVV10": {"highest_filled": -5.23, "lowest_empty": -1.05}, "HSE06-D3(BJ)": {"highest_filled": -5.88, "lowest_empty": -0.93}}, "dipole_e_Å": 0.02}, {"state": "the arriving gas", "is": "an atom of H", "bonded_neighbours_Å": {"H160": "none"}, "bader_charges_e": {"H160": 0.0}, "moments_muB": {"molecule": 1.0, "H160": 1.0}}, {"state": "the path's start", "is": "a minimum", "energy_eV": -0.29, "lengths_Å": {"H160–O152": 5.1, "Al144–O152": 1.76}, "bonded_neighbours_Å": {"Al144": "O152 1.76, N93 1.92, N106 1.97, C145 1.99", "O152": "C150 1.42, Al144 1.76", "H160": "none"}, "bader_charges_e": {"Al144": 2.49, "O152": -1.4, "H160": -0.14}, "moments_muB": {"cell": 1.0, "H160": 0.53, "N97": 0.23}, "gap_eV": {"r²SCAN+rVV10": 2.43, "HSE06-D3(BJ)": 3.11}, "dipole_e_Å": -0.11}, {"state": "intermediate 1", "is": "a minimum", "energy_eV": -0.13, "lengths_Å": {"H160–O152": 3.83, "Al144–O152": 1.76}}, {"state": "the saddle", "is": "a saddle", "energy_eV": 0.36, "lengths_Å": {"H160–O152": 1.18, "Al144–O152": 1.85}, "angles_deg": {"Al144–O152–H160": 123}, "imaginary_wavenumber_per_cm": 949, "bonded_neighbours_Å": {"Al144": "O152 1.85, N93 1.90, N106 1.92, C145 1.98", "O152": "H160 1.18, C150 1.46, Al144 1.85", "H160": "O152 1.18"}, "bader_charges_e": {"Al144": 2.48, "O152": -1.27, "H160": 0.12}, "moments_muB": {"cell": 1.0, "H160": 0.26, "O152": 0.15}, "gap_eV": {"r²SCAN+rVV10": 1.08, "HSE06-D3(BJ)": 1.34}, "dipole_e_Å": 0.12}, {"state": "the path's end", "is": "a minimum", "energy_eV": 0.33, "lengths_Å": {"H160–O152": 1.04, "Al144–O152": 1.89}, "bonded_neighbours_Å": {"Al144": "O152 1.89, N93 1.89, N106 1.92, C145 1.98", "O152": "H160 1.04, C150 1.48, Al144 1.89", "H160": "O152 1.04"}, "bader_charges_e": {"Al144": 2.48, "O152": -1.29, "H160": 0.32}, "moments_muB": {"cell": 1.0, "H160": 0.15}, "gap_eV": {"r²SCAN+rVV10": 0.69, "HSE06-D3(BJ)": 0.77}, "dipole_e_Å": 0.05}, {"state": "the surface after the step", "is": "a minimum", "stiff_vibrations_per_cm": [1441, 1470, 1492, 2988, 3050, 3061, 3312, 3403], "bonded_neighbours_Å": {"Al144": "N93 1.93, N106 1.96, C145 1.99"}, "bader_charges_e": {"Al144": 1.75}, "moments_muB": {"cell": 1.0, "Al144": 0.53}, "gap_eV": {"r²SCAN+rVV10": 1.74, "HSE06-D3(BJ)": 2.1}, "band_edges_from_the_vacuum_eV": {"r²SCAN+rVV10": {"highest_filled": -3.51, "lowest_empty": -1.77}, "HSE06-D3(BJ)": {"highest_filled": -3.72, "lowest_empty": -1.62}}, "dipole_e_Å": -0.13}, {"state": "the leaving gas", "is": "a molecule of C₃H₈O", "lengths_Å": {"H160–O152": 0.96}, "stiff_vibrations_per_cm": [1339, 1391, 2950, 3809], "bonded_neighbours_Å": {"O152": "H160 0.96, C150 1.43", "H160": "O152 0.96"}, "bader_charges_e": {"O152": -1.11, "H160": 0.55}, "homo_lumo_gap_eV": {"r²SCAN+rVV10": 6.3, "HSE06-D3(BJ)": 6.89}}]}, "structures": {"about": "Positions in Å of the reacting groups and the atoms that hold them, with the vacuum along +z. The slab is periodic in its plane, so two bonded atoms may be printed a cell apart. The minima and saddles are r²SCAN+rVV10's.", "the path's start": "N93 4.39 1.67 17.56; N106 3.22 3.82 19.26; Al144 4.19 2.12 19.43; C145 3.06 1.09 20.69; C149 5.24 3.22 22.40; C150 6.23 2.61 21.41; C151 7.57 3.32 21.49; O152 5.74 2.67 20.07; H153 5.65 3.19 23.41; H154 4.29 2.70 22.40; H155 5.07 4.27 22.14; H156 6.37 1.55 21.68; H157 8.25 2.97 20.72; H158 7.44 4.40 21.36; H159 8.03 3.16 22.47; H160 9.89 5.62 19.97", "the saddle": "N93 4.39 1.67 17.60; N106 3.30 3.87 19.28; Al144 4.07 2.11 19.42; C145 2.93 1.01 20.61; C149 5.30 3.74 22.48; C150 5.56 2.35 21.92; C151 6.85 1.74 22.42; O152 5.58 2.39 20.46; H153 5.22 3.69 23.57; H154 4.38 4.16 22.08; H155 6.12 4.41 22.22; H156 4.73 1.70 22.19; H157 6.99 0.74 22.02; H158 7.70 2.36 22.14; H159 6.83 1.66 23.51; H160 6.48 3.07 20.13", "the path's end": "N93 4.38 1.67 17.60; N106 3.30 3.87 19.28; Al144 4.05 2.11 19.41; C145 2.94 1.01 20.63; C149 5.41 3.82 22.52; C150 5.51 2.40 22.00; C151 6.71 1.64 22.51; O152 5.55 2.42 20.51; H153 5.29 3.79 23.61; H154 4.55 4.34 22.10; H155 6.31 4.38 22.29; H156 4.60 1.86 22.23; H157 6.73 0.63 22.10; H158 7.63 2.15 22.25; H159 6.65 1.56 23.60; H160 6.37 2.99 20.23"}, "run_times": ["search for the lowest product with the learned potential PET-MAD and D3(BJ), 2 runs (160 to 164 atoms): 612 to 759 s each on 16 vCPUs (AMD EPYC, Intel Xeon).", "first guesses at the step's saddles with the learned potential PET-MAD and D3(BJ) (164 atoms): 749 s on 16 vCPUs (AMD EPYC).", "relaxations with a learned potential, and not DFT (159 atoms): 49 s on one shared H100.", "checks of the proposed structures with the learned potential PET-MAD and D3(BJ) (164 atoms): 36 s on 8 vCPUs (AMD EPYC).", "r²SCAN+rVV10 relaxation in our DFT code, with the learned potential PET-MAD choosing the steps, 8 runs (144 to 159 atoms): 33 to 282 s each on 16 vCPUs (AMD EPYC, Intel Xeon).", "r²SCAN+rVV10 single point in our DFT code, with a search for lower electronic states, 12 runs (144 to 160 atoms): 36 to 319 s each on 16 vCPUs (AMD EPYC, AMD EPYC 9755, Intel Xeon).", "r²SCAN+rVV10 relaxation of a molecule in our DFT code, with the learned potential PET-MAD choosing the steps, 4 runs (1 to 20 atoms): 20 to 46 s each on 8 vCPUs (AMD EPYC, Intel Xeon).", "r²SCAN+rVV10 single point of a molecule in our DFT code, with a search for lower electronic states, 4 runs (1 to 20 atoms): 23 to 35 s each on 8 vCPUs (AMD EPYC).", "search for the step's paths with the learned potential PET-MAD and D3(BJ) (160 atoms): 4,144 s on 16 vCPUs (AMD EPYC).", "rev-vdW-DF2 single point of a molecule in our DFT code, with a search for lower electronic states, 2 runs (1 to 12 atoms): 17 to 59 s each on 8 vCPUs (AMD EPYC, Intel Xeon).", "RPBE single point of a molecule in our DFT code, with a search for lower electronic states, 2 runs (1 to 12 atoms): 10 to 18 s each on 8 vCPUs (AMD EPYC, AMD EPYC 9755).", "HSE06-D3(BJ) single point of a molecule in our DFT code, with a search for lower electronic states, 2 runs (1 to 12 atoms): 9 to 54 s each on 8 vCPUs (AMD EPYC, AMD EPYC 9755).", "ωB97M-V single point of a molecule in our DFT code, with a search for lower electronic states, 2 runs (1 to 12 atoms): 31 to 132 s each on 8 vCPUs (AMD EPYC, AMD EPYC 9755).", "rev-vdW-DF2 single point in our DFT code, with a search for lower electronic states, 2 runs (148 to 159 atoms): 55 to 68 s each on 16 vCPUs (AMD EPYC, Intel Xeon).", "RPBE single point in our DFT code, with a search for lower electronic states, 2 runs (148 to 159 atoms): 26 to 41 s each on 16 vCPUs (AMD EPYC).", "HSE06-D3(BJ) single point in our DFT code, with a search for lower electronic states (159 atoms): 17 s on one H200.", "ωB97M-V single point in our DFT code, with a search for lower electronic states (159 atoms): 25 s on one H200.", "HSE06-D3(BJ) single point in our DFT code, with a search for lower electronic states (148 atoms): 274 s on 16 vCPUs (AMD EPYC 9755).", "ωB97M-V single point in our DFT code, with a search for lower electronic states (148 atoms): 531 s on 16 vCPUs (AMD EPYC).", "r²SCAN+rVV10 force constants by finite differences in our DFT code, 6 runs (148 to 160 atoms): 630 to 1,575 s each on 16 vCPUs (AMD EPYC, Intel Xeon).", "r²SCAN+rVV10 force constants by finite differences in our DFT code, 2 runs (1 to 12 atoms): 34 to 227 s each on 8 vCPUs (AMD EPYC, Intel Xeon).", "r²SCAN+rVV10 search for saddles and their ends in our DFT code, with the learned potential PET-MAD choosing the steps (160 atoms): 1,729 s on 16 vCPUs (AMD EPYC).", "rev-vdW-DF2 single points on 4 structures in our DFT code, with a search for lower electronic states (160 atoms): 633 s on 16 vCPUs (Intel Xeon).", "RPBE single points on 4 structures in our DFT code, with a search for lower electronic states (160 atoms): 199 s on 16 vCPUs (Intel Xeon).", "HSE06-D3(BJ) single points on 4 structures in our DFT code, with a search for lower electronic states (160 atoms): 1,509 s on 16 vCPUs (Intel Xeon)."]}